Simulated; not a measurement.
{"formula": "RbAg3HfS4", "space_group": "P-43m", "property": "effective masses", "method": {"name": "r²SCAN+rVV10 without spin–orbit coupling or phonons, as the bare bands' conductivity masses, averaged over each edge's carriers at 300 K", "program": "The DFT code and BoltzTraP2 26.3.1", "known_error": "In our tests against HSE06 with spin–orbit coupling, r²SCAN's mean masses were 8% off for the electrons of 12 semiconductors and 13% off for the holes of nine, which were mostly too light."}, "notes": ["The distance to the next band is the least at one k-point, among the states within 0.1 eV of the edge.", "Spin–orbit coupling splits a degenerate valence top, and in our tests on nine cubic crystals made the holes' density-of-states mass 1.8 times lighter.", "The remaining notes are on the crystal's structure and ground state.", "r²SCAN+rVV10 puts Cu's and Ag's filled d levels too high, so such a compound's gap is typically 0.6 to 1.1 eV too narrow, and can close."], "structure": {"cell": {"a": 6.291}, "sites": [["Rb", "1a", 0, 0, 0], ["Ag", "3c", 0, 0.5, 0.5], ["Hf", "1b", 0.5, 0.5, 0.5], ["S", "4e", 0.2816, 0.2816, 0.2816]], "relaxed_in": "r²SCAN+rVV10", "starting_structure": "a calculated one from the Open Quantum Materials Database"}, "values": {"electron_mass_mₑ": 0.35, "electron_density_of_states_mass_mₑ": 0.34, "effective_density_of_conduction_states_at_300_K_per_cm3": 5e+18, "conduction_bottom_at": "Γ", "distance_to_the_next_conduction_band_eV": 1.38, "hole_mass_mₑ": 0.93, "hole_density_of_states_mass_mₑ": 2.3, "effective_density_of_valence_states_at_300_K_per_cm3": 8.7e+19, "valence_top_at": "R", "distance_to_the_next_valence_band_eV": 0.0}, "ground_state": {"method": "r²SCAN+rVV10", "program": "dft", "energy_above_hull_meV_per_atom": 85, "magnetic_order": "none"}, "notes_on_the_results": {"notes": ["Three bands meet at the valence top, to within 5 meV."]}, "run_times": {"this_property": ["r²SCAN+rVV10 single point with band energies (9 atoms, 54 k-points, bands at 19 k-points): 21 s on 4 vCPUs (Intel Xeon).", "r²SCAN+rVV10 single point with band energies, 5 runs (9 atoms, 54 k-points): from 9 s (bands at 84 k-points) to 41 s (bands at 320 k-points) on 16 vCPUs, summing to 89 s.", "BoltzTraP2, band interpolation and Boltzmann transport (9 atoms, 4 bands, 256 irreducible k-points): 6 s on 4 vCPUs (Intel Xeon).", "Together these used 26 vCPU-minutes."]}}